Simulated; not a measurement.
{"formula": "Hf2ZnN", "space_group": "Cmcm", "property": "plasma frequency and Fermi velocity", "method": {"name": "r²SCAN", "program": "The DFT code and BoltzTraP2 26.3.1", "known_error": "In our tests on 28 metals, its plasma frequencies missed the measured ones by 13% in the median and were mostly too high, most of all in the magnets Fe and FeSn, at 1.7 and 2.6 times the measured."}, "notes": ["BoltzTraP2 interpolated the bands from 744 irreducible k-points. The sums over the Fermi surface are at 300 K, without spin–orbit coupling. The plasma frequency is Drude's, unscreened. All electrons are taken to have one mean free path λ, which isn't calculated. Correlations that make electrons heavier are left out."], "structure": {"cell": {"a": 3.227, "b": 16.951, "c": 4.376}, "sites": [["Hf", "4c", 0, 0.1068, 0.25], ["Hf", "4c", 0, 0.2915, 0.25], ["Zn", "4c", 0, 0.4611, 0.25], ["N", "4c", 0, 0.6984, 0.25]], "relaxed_in": "r²SCAN", "starting_structure": "a calculated one from the Alexandria database"}, "values": {"plasma_frequency_eV": 3.48, "rms_fermi_velocity_1e5_m_per_s": 4.13, "resistivity_times_mean_free_path_1e-16_ohm_m2": 18.1, "lowest_plasma_frequency_eV": 2.76, "highest_plasma_frequency_eV": 4.59, "resistivity_times_mean_free_path_along_best_axis_1e-16_ohm_m2": 10.1, "resistivity_times_mean_free_path_along_worst_axis_1e-16_ohm_m2": 32.9}, "ground_state": {"method": "r²SCAN", "program": "dft", "energy_above_hull_meV_per_atom": 41, "magnetic_order": "none"}, "notes_on_the_results": {"notes": ["The plasma frequency is 4.59 eV along a, 2.78 along c and 2.76 along b, with a root mean square of 3.48.", "The resistivity times λ is 10.1 × 10⁻¹⁶ Ω m² along a, 27.5 along c and 32.9 along b, with a harmonic mean of 18.1."]}, "run_times": {"this_property": ["r²SCAN single point with band energies (8 atoms, 384 k-points, bands at 125 k-points): 19 s on 4 vCPUs (AMD EPYC).", "r²SCAN single point with band energies, 4 runs (8 atoms, 384 k-points): from 11 s (bands at 292 k-points) to 15 s (bands at 744 k-points) on 16 vCPUs (AMD EPYC), summing to 50 s.", "BoltzTraP2, band interpolation and Boltzmann transport, 3 runs (8 atoms, 4 bands): from 4 s (125 irreducible k-points) to 6 s (744 irreducible k-points) on 4 vCPUs (Intel Xeon), summing to 14 s.", "Together these used 16 vCPU-minutes."]}}